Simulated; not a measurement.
{"formula": "Ag2CuMgF6", "space_group": "P2_1/c", "property": "Bader charges", "method": {"name": "r²SCAN+U (U = 3 eV on Cu), with Bader's analysis of the density", "program": "our DFT code", "known_error": "In our tests on over 100 crystals, our DFT code's and VASP's mean charges of an element differed by 0.01 e in the median, and by about 0.3 e at most, in perchlorates, where our DFT code's match a calculation with all the electrons."}, "notes": ["A Bader charge is not an oxidation state: in a salt it's usually smaller, and in an alloy it also counts how the atoms share the space.", "Our own script averages the atoms' charges, and gives any maximum of the density on a bond between two like atoms of a non-metal or metalloid to those atoms.", "The remaining notes are on the crystal's structure and ground state.", "In our tests on five chlorides and bromides, the gap in r²SCAN with a U was up to 1.5 eV too narrow. We have tested no fluoride, whose gap may be several eV too narrow.", "r²SCAN+U can choose the wrong magnetic order, or give one to a crystal that really has none.", "Where Cu is beyond divalent, the gap and the moments can be false: r²SCAN with a U gave both to LaCuO₃, whose films are paramagnetic metals (Wang et al., arXiv:2504.07369, 2025)."], "caution": "The crystal's structure or ground state is in some doubt; see the notes after the results.", "values": {"mean_charges_e": {"Ag": 0.8, "Cu": 1.47, "Mg": 1.79, "F": -0.81}, "mean_basin_volumes_Å3": {"Ag": 17.7, "Cu": 8.4, "Mg": 4.4, "F": 12.1}}, "structure": {"cell": {"a": 5.632, "b": 5.654, "c": 9.422, "beta": 126.17}, "sites": [["Ag", "4e", 0.2567, 0.0277, 0.7504], ["Cu", "2a", 0, 0, 0], ["Mg", "2d", 0.5, 0, 0.5], ["F", "4e", 0.1713, 0.011, 0.2435], ["F", "4e", 0.2636, 0.7113, 0.0385], ["F", "4e", 0.3274, 0.2242, 0.0369]], "relaxed_in": "r²SCAN+U (U = 3 eV on Cu)", "starting_structure": "a calculated one from the Alexandria database"}, "ground_state": {"method": "r²SCAN+U", "program": "our DFT code", "energy_above_hull_meV_per_atom": 12, "magnetic_order": "antiferromagnetic", "kind_of_order_is_decided_in_this_method": false}, "notes_on_the_results": {"notes": ["The remaining notes are on the crystal's structure and ground state.", "The magnetic order is undecided, since the lowest states are too close to rank with confidence.", "The gap depends on the order: in r²SCAN+U and on the same k-points, another state, with a net moment of 1.0 μB per formula unit, has a gap that is 0.10 eV narrower."]}, "run_times": {"this_property": ["Our DFT code, r²SCAN+U single point with Bader charges (20 atoms, 150 k-points, spin-polarised): 62 s on 16 vCPUs (AMD EPYC)."]}}